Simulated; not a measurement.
{"formula": "BeSO4·4H2O", "space_group": "I-4c2", "property": "electric field gradients and quadrupole couplings", "method": {"name": "r²SCAN+rVV10", "program": "dft", "known_error": "In our tests on 74 crystals, 83 quadrupole couplings of various elements lay typically 10% from the measured ones, and within 25% four times in five, though small ones can be far off."}, "notes": ["The gradients are for atoms at rest. Vzz is the tensor's principal value of largest size. A coupling is the size of eQVzz/h, for the isotope's tabulated quadrupole moment Q (Stone, IAEA, INDC(NDS)-0833, 2021). A site's number counts its element's sites in the structure's order.", "Our tests had no ²H. Where water or a CH₃, NH₃ or NH₄ group turns, a measured coupling is an average, and can be far smaller.", "The remaining notes are on the crystal's structure and ground state.", "In a crystal of molecules, the gap in r²SCAN+rVV10 was typically 35 to 45% narrower than by G₀W₀ in our tests."], "values": {"sites": {"Be": {"Vzz_1e21_V_per_m2": 0.057, "asymmetry": 0.0, "isotope": "9Be", "quadrupole_coupling_size_MHz": 0.073, "highest_NQR_line_MHz": 0.037}, "H1": {"Vzz_1e21_V_per_m2": 2.88, "asymmetry": 0.19, "isotope": "2H", "quadrupole_coupling_size_MHz": 0.199, "highest_NQR_line_MHz": 0.158}, "H2": {"Vzz_1e21_V_per_m2": 3.15, "asymmetry": 0.14, "isotope": "2H", "quadrupole_coupling_size_MHz": 0.218, "highest_NQR_line_MHz": 0.171}, "S": {"Vzz_1e21_V_per_m2": -0.021, "asymmetry": 0.0, "isotope": "33S", "quadrupole_coupling_size_MHz": 0.036, "highest_NQR_line_MHz": 0.018}, "O1": {"Vzz_1e21_V_per_m2": 13.4, "asymmetry": 0.21, "Vzz_axis": "towards a neighbouring S", "isotope": "17O", "quadrupole_coupling_size_MHz": 8.28, "highest_NQR_line_MHz": 2.46}, "O2": {"Vzz_1e21_V_per_m2": -13.8, "asymmetry": 0.6, "Vzz_axis": "at 88° to the line to its nearest atom, an H", "isotope": "17O", "quadrupole_coupling_size_MHz": 8.51, "highest_NQR_line_MHz": 2.41}}}, "structure": {"cell": {"a": 8.021, "c": 10.41}, "sites": [["Be", "4b", 0, 0, 0], ["H", "16i", 0.0426, 0.2314, 0.1182], ["H", "16i", 0.1269, 0.218, 0.3856], ["S", "4c", 0, 0.5, 0.25], ["O", "16i", 0.0847, 0.373, 0.6698], ["O", "16i", 0.1047, 0.1374, 0.0787]], "relaxed_in": "r²SCAN+rVV10", "starting_structure": "a measured one from the Crystallography Open Database"}, "ground_state": {"method": "r²SCAN+rVV10", "program": "dft", "energy_above_hull_meV_per_atom": 0, "magnetic_order": "none"}, "notes_on_the_results": {"notes": ["By Löwdin's projections, O1's p orbital along the axis of Vzz holds 1.44 electrons, and the two across it 1.79 each on average; O2's p orbital along the axis of Vzz holds 1.93 electrons, and the two across it 1.56 each on average. These counts move charge from anions to cations, so they compare only between sites with like neighbours, and to about 0.03 electron. In our tests such counts followed large changes of a gradient, but not always those of about 10%."]}, "run_times": {"this_property": ["r²SCAN+rVV10 single point with electric field gradients (36 atoms, 5×5×5 k-mesh): 9 s on 16 vCPUs (AMD EPYC).", "r²SCAN+rVV10 single point (36 atoms, 5×5×5 k-mesh): 13 s on 16 vCPUs (AMD EPYC).", "Together these used 5.9 vCPU-minutes."]}}